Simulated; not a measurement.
{"material": "La(111) on Mo₂B(101) (CuAl₂ structure)", "family": "metal films on borides", "design": {"metal": "La(111)", "substrate": "Mo2B(101)"}, "interface": "La(111) on Mo₂B(101) (CuAl₂ structure)", "metal_structure": "fcc", "model": "A clean film on a clean face, at 0 K. It is strained to a common cell with at least six of its atoms to a layer, and never to a smaller one or a multiple of that, even where the two lattices match, so it usually meets the face at many different sites. The work of adhesion is the work to part them, or twice the metal's surface energy if that is less. The contact angle follows from it by the Young–Dupré equation.", "method": "r²SCAN+rVV10 with PAW at 450 eV, in the DFT code. The learned potential PET-MAD searched for the face's reconstruction and the film's placing, and DFT relaxed the lowest that it found, with the ceramic's lower half held and the film's outer layers rigid. There is no dipole correction. Each material's crystal and surface energy, and an insulator's band edges, were calculated once beforehand, and aren't among this design's timed runs.", "check_against_measurements": {"summary": "The work of adhesion was compared with published wetting, mostly read at second hand (Samsonov 1973, Passerone 2006 and 2007, and others). Nearly all is of liquid drops, whose works were divided by 0.78, the median ratio of the liquids' measured tensions to the calculated surface energies. On 18 pairs, changes were 1.21 J/m² off, against 1.36 for predicting none. All 18 were calculated to wet fully, though 13 were measured at over 90°, perhaps on oxidised faces. Each value is then twice the metal's surface energy, whatever the substrate. With one disputed pair, Cu on TiB₂, the method is no better than predicting no change. The height is unchecked. Those pairs are all on TiB₂, ZrB₂ and HfB₂, so the other borides are unchecked, as are films of Sb, Bi and compounds.", "properties": {"work of adhesion": {"bar": "missed, with an error in a change of 1.21 J/m² where at most 0.45 was allowed, and 55% of signs right where 80% were needed", "least_change_taken_as_resolved": "1.3 J/m²"}}}, "known_limit": "The work to part is the strained film's, while the metal's surface energy is the unstrained one. The contact angle, the cap on the work of adhesion and any interface energy therefore mix the two, and may be biased where the strain changes the film's area by over 5%, as it does in this cell. The size of that bias wasn't calculated.", "caution": "Some of these results are doubtful; see the notes after them.", "work_of_adhesion_J_per_m2": 1.7, "work_to_part_J_per_m2": 3.36, "work_to_part_before_sides_relax_J_per_m2": 3.74, "work_to_part_by_PET_MAD_J_per_m2": 2.85, "given_back_as_sides_relax_J_per_m2": {"film": 0.27, "ceramic": 0.11}, "contact_angle_degrees": 0, "metal_surface_energy_J_per_m2": 0.85, "ceramic_surface_energy_mean_of_both_faces_J_per_m2": 3.54, "first_layer_above_highest_ceramic_atom_angstrom": 2.09, "first_layer_to_nearest_ceramic_atom": {"La–Mo": {"least_angstrom": 2.5, "mean_angstrom": 2.9, "film_atoms": 11, "film_atoms_near_the_least": 5, "near_means_within_angstrom": 0.35}, "La–B": {"least_angstrom": 2.66, "mean_angstrom": 3.01, "film_atoms": 11, "film_atoms_near_the_least": 5, "near_means_within_angstrom": 0.35}}, "in_the_top_angstrom_of_a_cell_of_the_bare_face": "2 Mo and 1 B", "area_angstrom2": 120.8, "film_principal_strains": [-0.0064, -0.0667], "angle_as_laid_between_film_shortest_in_plane_bond_and_face_shortest_repeat_degrees": 6.3, "k_mesh": [3, 2, 1], "crystals": ["Mo₂B is indexed in I4/mcm, with a = 5.530 Å, c = 4.740 Å, as DFT relaxed it. It started from the Crystallography Open Database's entry 1511240, which PET-MAD relaxed first."], "structure_relaxed_by_PET_MAD": {"cell_angstrom": [[-9.145, 0.0, 0.0], [-0.887, -13.213, 0.0], [0.0, 0.0, 31.934]], "elements": ["Mo", "Mo", "Mo", "Mo", "Mo", "Mo", "B", "B", "B", "B", "B", "B", "Mo", "Mo", "Mo", "Mo", "Mo", "Mo", "Mo", "Mo", "Mo", "Mo", "Mo", "Mo", "B", "B", "B", "B", "B", "B", "Mo", "Mo", "Mo", "Mo", "Mo", "Mo", "Mo", "Mo", "Mo", "Mo", "Mo", "Mo", "B", "B", "B", "B", "B", "B", "Mo", "Mo", "Mo", "Mo", "Mo", "Mo", "Mo", "Mo", "Mo", "Mo", "Mo", "Mo", "B", "B", "B", "B", "B", "B", "Mo", "Mo", "Mo", "Mo", "Mo", "Mo", "Mo", "Mo", "Mo", "Mo", "Mo", "Mo", "B", "B", "B", "B", "B", "B", "Mo", "Mo", "Mo", "Mo", "Mo", "Mo", "Mo", "Mo", "Mo", "Mo", "Mo", "Mo", "B", "B", "B", "B", "B", "B", "Mo", "Mo", "Mo", "Mo", "Mo", "Mo", "La", "La", "La", "La", "La", "La", "La", "La", "La", "La", "La", "La", "La", "La", "La", "La", "La", "La", "La", "La", "La", "La", "La", "La", "La", "La", "La", "La", "La", "La", "La", "La", "La", "La", "La", "La", "La", "La", "La", "La", "La", "La", "La", "La"], "positions_angstrom": [[-6.365, -4.291, 5.5], [-8.481, -13.1, 5.5], [-1.792, -4.291, 5.5], [-3.908, -13.1, 5.5], [-5.136, -8.695, 5.5], [-9.709, -8.695, 5.5], [-5.353, -6.369, 5.777], [-6.581, -1.965, 5.777], [-0.78, -6.369, 5.777], [-2.009, -1.965, 5.777], [-4.124, -10.774, 5.777], [-8.697, -10.774, 5.777], [-2.966, -6.995, 5.97], [-4.194, -2.59, 5.97], [-7.538, -6.995, 5.97], [-8.766, -2.59, 5.97], [-1.737, -11.399, 5.97], [-6.31, -11.399, 5.97], [-4.111, -4.936, 7.101], [-5.339, -0.532, 7.101], [-8.683, -4.936, 7.101], [-0.766, -0.532, 7.101], [-2.882, -9.341, 7.101], [-7.455, -9.341, 7.101], [-6.345, -5.609, 7.365], [-7.573, -1.204, 7.365], [-1.773, -5.609, 7.365], [-3.001, -1.204, 7.365], [-5.117, -10.013, 7.365], [-9.689, -10.013, 7.365], [-5.263, -7.624, 7.744], [-6.491, -3.22, 7.744], [-0.69, -7.624, 7.744], [-1.918, -3.22, 7.744], [-4.034, -12.028, 7.744], [-8.607, -12.028, 7.744], [-2.985, -6.959, 8.937], [-4.213, -2.554, 8.937], [-7.557, -6.959, 8.937], [-8.786, -2.554, 8.937], [-1.756, -11.363, 8.937], [-6.329, -11.363, 8.937], [-7.643, -4.612, 9.232], [-8.872, -0.208, 9.232], [-3.071, -4.612, 9.232], [-4.299, -0.208, 9.232], [-6.415, -9.016, 9.232], [-1.843, -9.016, 9.232], [-5.357, -5.171, 9.521], [-6.585, -0.766, 9.521], [-0.785, -5.171, 9.521], [-2.013, -0.766, 9.521], [-4.129, -9.575, 9.521], [-8.701, -9.575, 9.521], [-5.315, -7.512, 10.776], [-6.541, -3.114, 10.792], [-0.742, -7.509, 10.761], [-1.976, -3.107, 10.776], [-4.089, -11.92, 10.775], [-8.654, -11.922, 10.752], [-2.985, -8.13, 10.939], [-4.22, -3.729, 10.958], [-7.544, -8.125, 10.93], [-8.779, -3.72, 10.945], [-1.755, -12.537, 10.93], [-6.322, -12.54, 10.947], [-3.141, -5.766, 11.354], [-4.365, -1.369, 11.369], [-7.706, -5.757, 11.37], [-8.934, -1.359, 11.355], [-1.903, -10.167, 11.35], [-6.472, -10.168, 11.347], [-5.454, -5.025, 12.562], [-6.658, -0.639, 12.524], [-0.884, -5.025, 12.488], [-2.121, -0.629, 12.5], [-4.223, -9.437, 12.513], [-8.787, -9.422, 12.475], [-4.409, -7.052, 12.97], [-5.623, -2.648, 13.027], [-8.953, -7.038, 12.972], [-1.06, -2.641, 12.987], [-3.163, -11.447, 12.96], [-7.727, -11.456, 12.938], [-6.639, -7.743, 13.133], [-7.883, -3.328, 13.16], [-2.076, -7.727, 13.117], [-3.304, -3.332, 13.147], [-5.398, -12.138, 13.144], [-9.979, -12.131, 13.085], [-3.201, -5.668, 14.387], [-4.354, -1.259, 14.443], [-7.76, -5.642, 14.463], [-8.996, -1.17, 14.354], [-1.938, -10.031, 14.358], [-6.516, -10.07, 14.393], [-5.42, -6.343, 14.528], [-6.586, -1.917, 14.485], [-0.811, -6.297, 14.367], [-2.047, -1.885, 14.472], [-4.169, -10.689, 14.502], [-8.714, -10.712, 14.336], [-4.315, -8.348, 14.857], [-5.633, -3.981, 14.911], [-8.986, -8.398, 14.865], [-0.998, -3.988, 14.882], [-3.047, -12.672, 14.856], [-7.736, -12.796, 14.852], [-2.778, -3.7, 16.836], [-4.808, -5.996, 17.357], [-3.24, -10.111, 17.286], [-2.008, -0.682, 17.179], [-8.28, -5.333, 17.611], [-6.856, -8.24, 16.701], [-5.731, -11.994, 16.705], [-5.431, -2.017, 17.394], [-1.729, -7.3, 16.712], [-9.324, -11.451, 16.831], [-8.259, -2.406, 16.736], [-1.201, -2.196, 20.274], [-4.057, -4.152, 20.478], [-3.461, -8.014, 20.348], [-2.772, -11.559, 20.303], [-7.196, -3.111, 20.35], [-6.849, -6.954, 20.375], [-6.304, -10.45, 20.161], [-4.316, -0.432, 20.363], [-10.32, -5.641, 20.215], [-9.309, -8.951, 19.764], [-8.614, -13.091, 20.056], [-0.894, -0.343, 23.414], [-3.55, -2.746, 23.414], [-2.96, -6.349, 23.414], [-2.371, -9.953, 23.414], [-6.794, -1.544, 23.414], [-6.205, -5.148, 23.414], [-5.616, -8.752, 23.414], [-5.026, -12.355, 23.414], [-9.45, -3.947, 23.414], [-8.861, -7.55, 23.414], [-8.271, -11.154, 23.414], [-2.272, -4.347, 26.434], [-4.927, -6.75, 26.434], [-4.338, -10.353, 26.434], [-2.861, -0.744, 26.434], [-8.172, -5.548, 26.434], [-7.582, -9.152, 26.434], [-6.993, -12.756, 26.434], [-5.516, -3.146, 26.434], [-1.682, -7.951, 26.434], [-10.238, -11.554, 26.434], [-8.761, -1.945, 26.434]]}, "structure_relaxed_by_DFT": {"cell_angstrom": [[-9.145, 0.0, 0.0], [-0.887, -13.213, 0.0], [0.0, 0.0, 31.934]], "elements": ["Mo", "Mo", "Mo", "Mo", "Mo", "Mo", "B", "B", "B", "B", "B", "B", "Mo", "Mo", "Mo", "Mo", "Mo", "Mo", "Mo", "Mo", "Mo", "Mo", "Mo", "Mo", "B", "B", "B", "B", "B", "B", "Mo", "Mo", "Mo", "Mo", "Mo", "Mo", "Mo", "Mo", "Mo", "Mo", "Mo", "Mo", "B", "B", "B", "B", "B", "B", "Mo", "Mo", "Mo", "Mo", "Mo", "Mo", "Mo", "Mo", "Mo", "Mo", "Mo", "Mo", "B", "B", "B", "B", "B", "B", "Mo", "Mo", "Mo", "Mo", "Mo", "Mo", "Mo", "Mo", "Mo", "Mo", "Mo", "Mo", "B", "B", "B", "B", "B", "B", "Mo", "Mo", "Mo", "Mo", "Mo", "Mo", "Mo", "Mo", "Mo", "Mo", "Mo", "Mo", "B", "B", "B", "B", "B", "B", "Mo", "Mo", "Mo", "Mo", "Mo", "Mo", "La", "La", "La", "La", "La", "La", "La", "La", "La", "La", "La", "La", "La", "La", "La", "La", "La", "La", "La", "La", "La", "La", "La", "La", "La", "La", "La", "La", "La", "La", "La", "La", "La", "La", "La", "La", "La", "La", "La", "La", "La", "La", "La", "La"], "positions_angstrom": [[-6.365, -4.291, 5.5], [-8.481, -13.1, 5.5], [-1.792, -4.291, 5.5], [-3.908, -13.1, 5.5], [-5.136, -8.695, 5.5], [-9.709, -8.695, 5.5], [-5.353, -6.369, 5.777], [-6.581, -1.965, 5.777], [-0.78, -6.369, 5.777], [-2.009, -1.965, 5.777], [-4.124, -10.774, 5.777], [-8.697, -10.774, 5.777], [-2.966, -6.995, 5.97], [-4.194, -2.59, 5.97], [-7.538, -6.995, 5.97], [-8.766, -2.59, 5.97], [-1.737, -11.399, 5.97], [-6.31, -11.399, 5.97], [-4.111, -4.936, 7.101], [-5.339, -0.532, 7.101], [-8.683, -4.936, 7.101], [-0.766, -0.532, 7.101], [-2.882, -9.341, 7.101], [-7.455, -9.341, 7.101], [-6.345, -5.609, 7.365], [-7.573, -1.204, 7.365], [-1.773, -5.609, 7.365], [-3.001, -1.204, 7.365], [-5.117, -10.013, 7.365], [-9.689, -10.013, 7.365], [-5.263, -7.624, 7.744], [-6.491, -3.22, 7.744], [-0.69, -7.624, 7.744], [-1.918, -3.22, 7.744], [-4.034, -12.028, 7.744], [-8.607, -12.028, 7.744], [-2.985, -6.959, 8.937], [-4.213, -2.554, 8.937], [-7.557, -6.959, 8.937], [-8.786, -2.554, 8.937], [-1.756, -11.363, 8.937], [-6.329, -11.363, 8.937], [-7.643, -4.612, 9.232], [-8.872, -0.208, 9.232], [-3.071, -4.612, 9.232], [-4.299, -0.208, 9.232], [-6.415, -9.016, 9.232], [-1.843, -9.016, 9.232], [-5.357, -5.171, 9.521], [-6.585, -0.766, 9.521], [-0.785, -5.171, 9.521], [-2.013, -0.766, 9.521], [-4.129, -9.575, 9.521], [-8.701, -9.575, 9.521], [-5.317, -7.526, 10.779], [-6.547, -3.131, 10.79], [-0.736, -7.533, 10.776], [-1.973, -3.123, 10.782], [-4.086, -11.934, 10.779], [-8.653, -11.942, 10.758], [-2.979, -8.136, 10.937], [-4.214, -3.731, 10.951], [-7.536, -8.137, 10.921], [-8.773, -3.735, 10.938], [-1.747, -12.543, 10.927], [-6.317, -12.549, 10.94], [-3.148, -5.775, 11.335], [-4.368, -1.374, 11.352], [-7.715, -5.778, 11.352], [-8.942, -1.37, 11.338], [-1.909, -10.174, 11.331], [-6.474, -10.184, 11.325], [-5.45, -5.069, 12.523], [-6.656, -0.692, 12.509], [-0.868, -5.079, 12.487], [-2.1, -0.658, 12.495], [-4.208, -9.479, 12.507], [-8.769, -9.464, 12.472], [-4.411, -7.093, 12.956], [-5.621, -2.692, 13.002], [-8.956, -7.083, 12.993], [-1.058, -2.675, 12.978], [-3.142, -11.482, 12.963], [-7.718, -11.495, 12.925], [-6.644, -7.782, 13.132], [-7.886, -3.363, 13.15], [-2.076, -7.738, 13.123], [-3.304, -3.352, 13.142], [-5.386, -12.162, 13.129], [-9.97, -12.14, 13.094], [-3.212, -5.671, 14.343], [-4.371, -1.274, 14.41], [-7.722, -5.678, 14.418], [-8.986, -1.19, 14.321], [-1.907, -10.022, 14.319], [-6.501, -10.094, 14.377], [-5.424, -6.352, 14.47], [-6.609, -1.937, 14.474], [-0.814, -6.309, 14.412], [-2.071, -1.893, 14.447], [-4.151, -10.716, 14.476], [-8.713, -10.728, 14.341], [-4.384, -8.378, 14.858], [-5.646, -3.99, 14.876], [-9.021, -8.435, 14.876], [-1.035, -3.996, 14.874], [-3.074, -12.707, 14.89], [-7.734, -12.83, 14.821], [-2.742, -3.707, 16.852], [-5.023, -5.877, 17.213], [-3.294, -10.063, 17.208], [-2.198, -0.567, 17.146], [-8.466, -5.331, 17.43], [-6.971, -8.302, 16.768], [-5.858, -11.944, 16.676], [-5.384, -2.033, 17.332], [-1.947, -7.229, 16.722], [-9.485, -11.434, 16.785], [-8.262, -2.359, 16.701], [-1.372, -2.188, 20.395], [-3.978, -4.416, 20.38], [-3.526, -7.996, 20.429], [-2.828, -11.7, 20.37], [-7.226, -3.256, 20.338], [-6.725, -7.034, 20.338], [-6.165, -10.496, 20.242], [-4.519, -0.821, 20.383], [-9.973, -5.687, 20.423], [-9.31, -9.145, 19.828], [-8.718, -13.01, 20.125], [-0.803, -0.168, 23.306], [-3.459, -2.571, 23.306], [-2.869, -6.174, 23.306], [-2.28, -9.778, 23.306], [-6.703, -1.37, 23.306], [-6.114, -4.973, 23.306], [-5.525, -8.577, 23.306], [-4.935, -12.18, 23.306], [-9.359, -3.772, 23.306], [-8.77, -7.376, 23.306], [-8.18, -10.979, 23.306], [-2.181, -4.172, 26.326], [-4.836, -6.575, 26.326], [-4.247, -10.178, 26.326], [-2.77, -0.569, 26.326], [-8.081, -5.374, 26.326], [-7.491, -8.977, 26.326], [-6.902, -12.581, 26.326], [-5.425, -2.971, 26.326], [-1.591, -7.776, 26.326], [-10.147, -11.38, 26.326], [-8.67, -1.77, 26.326]]}, "work_of_adhesion_is_capped": "The calculated work to part is larger than the metal's own work of cohesion, so the work of adhesion is the latter. The work to part is the interface's, and a margin of under about 0.1 J/m² doesn't settle which would break first.", "notes_on_the_results": {"warnings": ["The first layer's atoms have moved sideways against one another by 0.7 Å in rms, so that layer has turned or rearranged under the rest of the film, and the results are for that structure. In PET-MAD this placing takes 2.85 J/m² to part, against a median of 2.85 for all 16."]}, "run_times": ["search of a film's placings with PET-MAD (152 atoms): 105 s on 16 vCPUs (AMD EPYC).", "r²SCAN+rVV10 relaxation of a slab, 5 runs (44 to 152 atoms): 111 to 1,256 s each on 16 vCPUs (Intel Xeon)."]}